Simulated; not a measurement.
{"material": "Fm-3m NbN(100) on I4/mmm Pt₂Si(100)", "family": "joints between two conductors", "design": {"substrate": "Pt2Si", "film": "NbN", "fit": 1}, "method": "One abrupt interface between two stoichiometric slabs in vacuum, at 0 K, with the film strained to the substrate. Indices are on the axes of each space group's standard setting. Each crystal was relaxed beforehand in r²SCAN+rVV10 in VASP. The learned potential PET-MAD ranked its faces and endings, and with D3 chose the arrangement, and but for magnetic metals and some other magnets set the film's thinning and inner displacements and each slab's far face, which DFT holds as they are. r²SCAN+rVV10 in our DFT code (PAW, 480 eV, dipole correction) relaxed up to 6 Å on each side of the interface, and the same atoms of each slab alone, for up to three pairs of endings. The values are those of the pair with the highest work of separation less the cost of its two cuts, which is the potential's less what the bare slabs gain in DFT.", "check_against_measurements": {"summary": "The works were compared with published values for 30 pairs. The 6 pairs of solid elements, whose values rest on estimated surface energies, were 0.27 J/m² off (root mean square), but the 24 of a metal on a carbide, nitride or boride, mostly measured as liquid drops and then raised by 28% (the median by which the solid metals' calculated surface energies exceed their liquids' measured surface tensions), were 1.3 J/m² too high on average, and their differences hardly beat predicting none (1.15 against 1.26 J/m²). The work functions of 41 faces, nearly all of elements, were 0.31 eV off, and 0.11 eV too low on average. Works between other compounds, and the distance, are unchecked. About a fifth of the library was added after this comparison: most of its magnets, ordered alloys and semimetals, every crystal of over 24 atoms, and those with Pr, Nd or a noble gas.", "properties": {"work of separation": {"bar": "missed, with an error in a change of 1.18 J/m², against a bar of 0.45 and 1.44 for predicting no change", "least_change_taken_as_resolved": "1.45 J/m²"}, "contact potential": {"bar": "missed, with an error in a change of 0.41 eV, against a bar of 0.30 and 0.82 for predicting no change", "least_change_taken_as_resolved": "0.45 eV"}}}, "warnings": ["Nothing tests how far the two crystals would react in time, or whether this interface could be grown. Other faces, endings or oxygen contents can give very different values."], "substrate": {"formula": "Pt2Si", "space_group": "I4/mmm", "lattice_lengths_A": [3.938, 3.938, 5.954], "face": "(100)", "cells_in_the_ending": 1, "outer_planes_before_relaxing": "Pt₂Si, Pt₂Si at 2.0 Å", "on_the_relaxed_bare_face": "each element's outermost atom lies at a depth of 0.0 Å for Si and 0.1 Å for Pt", "bare_work_function_eV": 5.33}, "film": {"formula": "NbN", "space_group": "Fm-3m", "lattice_lengths_A": [4.404, 4.404, 4.404], "face": "(100)", "cells_in_the_ending": 1, "outer_planes_before_relaxing": "NbN, NbN at 2.2 Å", "on_the_relaxed_bare_face": "each element's outermost atom lies at a depth of 0.0 Å for N and 0.3 Å for Nb", "note": "The lattice lengths are the unstrained crystal's, and the bare levels the strained film's.", "bare_work_function_eV": 3.1}, "fit": "12 cells of NbN(100) on 5 of Pt₂Si(100), with [02-1] along [02-1], in 117.2 Å² and 234 atoms; the film is strained by +0.8% and +0.0% in the plane and +0.1% along its normal", "values": {"work_of_separation_J_per_m2": 2.11, "shortest_distance_across_A": 2.55, "contact_potential_eV": -2.22}, "standard_errors": {}, "definitions": {"work_of_separation_J_per_m2": "The energy to part the interface into two relaxed slabs, with the film still strained.", "shortest_distance_across_A": "The shortest distance between an atom of the substrate and one of the film.", "contact_potential_eV": "The film's work function less the substrate's, on the bare faces that join."}, "search": ["the learned potential PET-MAD, with D3's dispersion, relaxed 32 placings, and has a work of separation of 2.15 J/m² for this one", "Pt₂Si ends, before relaxing and in one cell of its face, in Pt₂Si, Pt₂Si at 2.0 Å", "NbN ends, before relaxing and in one cell of its face, in NbN, NbN at 2.2 Å"], "other_endings": [], "bonding": "shortest distance across 2.55 Å (Nb–Pt, the film's atom first); contacts within 1.17 times their covalent radii and 0.7 Å of both atoms' shortest: Nb–Pt 15.4 per nm² at 2.55–3.32 Å, Nb–Si 6.8 per nm² at 2.66–3.09 Å", "structure": {"cell_A": [[-7.876, 5.954, 0.0], [-3.938, -11.909, 0.0], [0.0, 0.0, 38.4]], "symbols": "Pt Pt Si Pt Pt Si Pt Pt Si Pt Pt Si Pt Pt Si Pt Pt Si Pt Pt Si Pt Pt Si Pt Pt Si Pt Pt Si Pt Pt Si Pt Pt Si Pt Pt Si Pt Pt Si Pt Pt Si Pt Pt Si Pt Pt Si Pt Pt Si Pt Pt Si Pt Pt Si Pt Pt Si Pt Pt Si Pt Pt Si Pt Pt Si Pt Pt Si Pt Pt Si Pt Pt Si Pt Pt Si Pt Pt Si Pt Pt Si Nb N Nb N Nb N Nb N Nb N Nb N Nb N Nb N Nb N Nb N Nb N Nb N Nb N Nb N Nb N Nb N Nb N Nb N Nb N Nb N Nb N Nb N Nb N Nb N Nb N Nb N Nb N Nb N Nb N Nb N Nb N Nb N Nb N Nb N Nb N Nb N Nb N Nb N Nb N Nb N Nb N Nb N Nb N Nb N Nb N Nb N Nb N Nb N Nb N Nb N Nb N Nb N Nb N Nb N Nb N Nb N Nb N Nb N Nb N Nb N Nb N Nb N Nb N Nb N Nb N Nb N Nb N Nb N Nb N Nb N Nb N Nb N", "substrate_atoms": 90, "positions_from_the_learned_potential_A": [[-7.88, -4.38, 7.49], [-7.88, -1.58, 7.5], [-5.91, -2.98, 7.42], [-5.91, -1.47, 9.44], [-5.91, -4.48, 9.44], [-7.88, -5.95, 9.32], [-7.88, -4.47, 11.38], [-7.88, -1.48, 11.38], [-5.91, -2.98, 11.37], [-5.9, -1.5, 13.34], [-5.92, -4.46, 13.34], [-7.89, -5.95, 13.35], [-7.91, -4.44, 15.3], [-7.88, -1.49, 15.29], [-5.91, -2.98, 15.33], [-5.9, -1.52, 17.3], [-5.96, -4.43, 17.34], [-7.95, -5.82, 17.32], [-7.88, 1.57, 7.49], [-7.88, 4.38, 7.5], [-5.91, 2.98, 7.42], [-9.85, -7.43, 9.44], [-5.91, 1.47, 9.44], [-7.88, 0.0, 9.32], [-7.88, 1.48, 11.38], [-7.88, 4.47, 11.38], [-5.91, 2.98, 11.37], [-5.9, 4.45, 13.33], [-5.88, 1.5, 13.34], [-7.86, -0.01, 13.32], [-7.84, 1.44, 15.25], [-7.85, 4.32, 15.22], [-5.86, 2.96, 15.41], [-9.86, -7.23, 17.26], [-5.89, 1.33, 17.25], [-7.84, -0.04, 17.28], [-3.94, -4.38, 7.49], [-3.94, -1.58, 7.5], [-1.97, -2.98, 7.42], [-1.97, -1.47, 9.44], [-1.97, -4.48, 9.44], [-3.94, -5.95, 9.32], [-3.94, -4.47, 11.38], [-3.94, -1.48, 11.38], [-1.97, -2.98, 11.37], [-1.97, -1.49, 13.33], [-1.98, -4.48, 13.33], [-3.96, -5.95, 13.33], [-3.95, -4.48, 15.32], [-3.92, -1.53, 15.3], [-1.97, -3.01, 15.3], [-1.9, -1.73, 17.34], [-1.85, -4.53, 17.27], [-3.92, -5.87, 17.32], [-3.94, 1.57, 7.49], [-7.88, -7.53, 7.5], [-5.91, -8.93, 7.42], [-5.91, -7.43, 9.44], [-1.97, 1.47, 9.44], [-3.94, 0.0, 9.32], [-3.94, 1.48, 11.38], [-7.88, -7.43, 11.38], [-5.91, -8.93, 11.37], [-5.93, -7.46, 13.36], [-5.91, -10.4, 13.33], [-3.92, 0.0, 13.35], [-3.91, 1.47, 15.31], [-7.9, -7.41, 15.32], [-5.95, -8.9, 15.45], [-5.92, -7.25, 17.26], [-1.97, 1.27, 17.28], [-3.91, -0.13, 17.3], [-3.94, -10.34, 7.49], [-3.94, -7.53, 7.5], [-9.85, -2.98, 7.42], [-9.85, -1.47, 9.44], [-9.85, -4.48, 9.44], [-3.94, -11.91, 9.32], [-3.94, -10.43, 11.38], [-3.94, -7.43, 11.38], [-9.84, -2.98, 11.37], [-9.85, -1.48, 13.33], [-9.85, -4.46, 13.33], [-3.94, -11.9, 13.36], [-3.97, -10.27, 15.24], [-3.96, -7.38, 15.28], [-9.85, -2.94, 15.32], [-9.89, -1.39, 17.29], [-9.95, -4.23, 17.35], [-0.01, -0.01, 16.92], [-2.1, -1.09, 30.7], [-0.13, -0.09, 30.98], [-0.13, -0.09, 28.78], [-2.1, -1.08, 28.6], [-2.1, -1.09, 26.44], [-0.13, -0.09, 26.44], [-4.04, -11.81, 24.22], [-1.92, -1.18, 24.34], [-2.13, -0.98, 22.16], [-0.09, -0.17, 21.98], [-0.1, -0.07, 19.49], [-2.09, -1.01, 20.05], [-5.05, -0.09, 30.7], [-3.08, 0.9, 30.98], [-3.08, 0.9, 28.78], [-5.05, -0.09, 28.6], [-5.06, -0.09, 26.44], [-3.09, 0.9, 26.44], [-2.89, 0.84, 24.22], [-5.0, 0.13, 24.34], [-4.98, -0.21, 22.17], [-3.1, 1.0, 21.98], [-3.12, 0.9, 19.77], [-5.04, -0.11, 20.09], [-8.01, 0.9, 30.7], [-6.04, 1.89, 30.98], [-6.04, 1.9, 28.78], [-8.01, 0.9, 28.6], [-8.01, 0.9, 26.44], [-6.04, 1.89, 26.44], [-6.01, 2.09, 24.21], [-7.83, 0.81, 24.32], [-8.06, 1.03, 22.13], [-5.99, 1.8, 22.0], [-6.04, 2.02, 19.83], [-8.02, 0.99, 20.02], [-3.08, -4.06, 30.7], [-1.11, -3.07, 30.98], [-1.12, -3.07, 28.78], [-3.08, -4.06, 28.6], [-3.09, -4.06, 26.44], [-1.12, -3.07, 26.44], [-8.81, 2.82, 24.21], [-3.04, -3.85, 24.3], [-3.07, -4.12, 22.11], [-1.18, -2.97, 21.96], [-1.21, -3.08, 19.71], [-3.15, -3.97, 19.99], [-6.04, -3.07, 30.7], [-4.07, -2.08, 30.98], [-4.07, -2.07, 28.78], [-6.04, -3.07, 28.6], [-6.04, -3.07, 26.44], [-4.07, -2.08, 26.44], [-4.03, -1.88, 24.24], [-5.86, -3.17, 24.33], [-6.09, -2.97, 22.15], [-4.03, -2.14, 21.99], [-4.05, -1.94, 19.44], [-6.0, -3.06, 20.03], [-8.99, -2.08, 30.7], [-7.02, -1.09, 30.98], [-7.02, -1.08, 28.78], [-8.99, -2.07, 28.6], [-8.99, -2.08, 26.44], [-7.03, -1.09, 26.44], [-6.83, -1.15, 24.24], [-8.94, -1.86, 24.3], [-8.9, -2.18, 22.12], [-7.06, -0.96, 22.06], [-6.95, -1.19, 19.92], [-8.86, -2.12, 19.96], [-4.07, -7.04, 30.7], [-2.1, -6.05, 30.98], [-2.1, -6.04, 28.78], [-4.07, -7.04, 28.6], [-4.07, -7.04, 26.44], [-2.1, -6.05, 26.44], [-2.07, -5.85, 24.2], [-3.87, -7.14, 24.31], [-4.09, -6.93, 22.12], [-2.04, -6.12, 21.95], [-2.16, -5.95, 19.72], [-4.03, -7.11, 20.02], [-7.02, -6.05, 30.7], [-5.05, -5.05, 30.98], [-5.05, -5.05, 28.78], [-7.02, -6.04, 28.6], [-7.03, -6.05, 26.44], [-5.06, -5.06, 26.44], [-4.86, -5.14, 24.24], [-6.97, -5.84, 24.33], [-6.99, -6.14, 22.16], [-5.11, -4.96, 22.04], [-5.01, -5.1, 19.86], [-6.97, -6.09, 20.08], [-9.98, -5.05, 30.7], [-8.01, -4.06, 30.98], [-8.01, -4.06, 28.78], [-9.97, -5.05, 28.6], [-9.98, -5.06, 26.44], [-8.01, -4.06, 26.44], [-7.98, -3.88, 24.2], [-9.8, -5.16, 24.33], [-10.02, -4.96, 22.15], [-7.97, -4.15, 21.93], [-7.95, -4.16, 19.54], [-9.96, -5.07, 20.06], [-5.05, -10.02, 30.7], [-3.08, -9.02, 30.98], [-3.08, -9.02, 28.78], [-5.05, -10.01, 28.6], [-5.06, -10.02, 26.44], [-3.09, -9.03, 26.44], [-10.77, -3.15, 24.22], [-5.0, -9.8, 24.31], [-4.97, -10.11, 22.12], [-3.09, -8.94, 21.98], [-10.75, -3.0, 19.76], [-4.96, -10.02, 19.98], [-4.07, 2.88, 30.7], [-6.04, -8.03, 30.98], [-6.04, -8.03, 28.78], [-4.07, 2.89, 28.6], [-4.07, 2.88, 26.44], [-6.04, -8.03, 26.44], [-5.98, -7.84, 24.23], [-3.88, 2.8, 24.25], [-4.13, 2.99, 22.02], [-5.98, -8.11, 21.98], [-6.01, -8.14, 19.76], [-4.03, 2.89, 19.81], [-7.02, 3.88, 30.7], [-8.99, -7.04, 30.98], [-8.99, -7.03, 28.78], [-7.02, 3.88, 28.6], [-7.03, 3.87, 26.44], [-8.99, -7.04, 26.44], [-8.8, -7.12, 24.23], [-6.97, 4.1, 24.3], [-7.01, 3.79, 22.09], [-9.06, -6.94, 22.03], [-8.91, -7.05, 19.86], [-7.08, 3.88, 19.93]], "relaxed_positions_A": [[-7.88, -4.38, 7.49], [-7.88, -1.58, 7.5], [-5.91, -2.98, 7.42], [-5.91, -1.47, 9.44], [-5.91, -4.48, 9.44], [-7.88, -5.95, 9.32], [-7.88, -4.47, 11.38], [-7.88, -1.48, 11.38], [-5.91, -2.98, 11.37], [-5.89, -1.51, 13.35], [-5.92, -4.47, 13.34], [-7.89, -5.96, 13.35], [-7.91, -4.45, 15.31], [-7.88, -1.5, 15.28], [-5.93, -3.01, 15.34], [-5.95, -1.57, 17.3], [-5.99, -4.45, 17.35], [-8.03, -5.85, 17.31], [-7.88, 1.57, 7.49], [-7.88, 4.38, 7.5], [-5.91, 2.98, 7.42], [-9.85, -7.43, 9.44], [-5.91, 1.47, 9.44], [-7.88, 0.0, 9.32], [-7.88, 1.48, 11.38], [-7.88, 4.47, 11.38], [-5.91, 2.98, 11.37], [-5.9, 4.46, 13.34], [-5.87, 1.49, 13.35], [-7.85, -0.0, 13.33], [-7.82, 1.48, 15.27], [-7.86, 4.42, 15.27], [-5.87, 2.96, 15.4], [-9.89, -7.36, 17.31], [-5.86, 1.36, 17.32], [-7.8, 0.01, 17.24], [-3.94, -4.38, 7.49], [-3.94, -1.58, 7.5], [-1.97, -2.98, 7.42], [-1.97, -1.47, 9.44], [-1.97, -4.48, 9.44], [-3.94, -5.95, 9.32], [-3.94, -4.47, 11.38], [-3.94, -1.48, 11.38], [-1.97, -2.98, 11.37], [-1.97, -1.5, 13.34], [-1.97, -4.48, 13.35], [-3.96, -5.96, 13.35], [-3.94, -4.48, 15.34], [-3.92, -1.55, 15.3], [-1.95, -3.0, 15.32], [-1.88, -1.69, 17.37], [-1.82, -4.45, 17.31], [-3.94, -5.85, 17.38], [-3.94, 1.57, 7.49], [-7.88, -7.53, 7.5], [-5.91, -8.93, 7.42], [-5.91, -7.43, 9.44], [-1.97, 1.47, 9.44], [-3.94, 0.0, 9.32], [-3.94, 1.48, 11.38], [-7.88, -7.43, 11.38], [-5.91, -8.93, 11.37], [-5.92, -7.46, 13.38], [-5.91, -10.39, 13.35], [-3.92, -0.0, 13.35], [-3.92, 1.45, 15.33], [-7.9, -7.43, 15.33], [-5.94, -8.93, 15.51], [-5.95, -7.28, 17.31], [-1.99, 1.19, 17.29], [-3.95, -0.2, 17.29], [-3.94, -10.34, 7.49], [-3.94, -7.53, 7.5], [-9.85, -2.98, 7.42], [-9.85, -1.47, 9.44], [-9.85, -4.48, 9.44], [-3.94, -11.91, 9.32], [-3.94, -10.43, 11.38], [-3.94, -7.43, 11.38], [-9.84, -2.98, 11.37], [-9.86, -1.47, 13.34], [-9.85, -4.44, 13.35], [-3.94, -11.9, 13.35], [-3.96, -10.32, 15.27], [-3.97, -7.38, 15.33], [-9.87, -2.91, 15.34], [-9.84, -1.26, 17.29], [-9.92, -4.15, 17.35], [0.1, 0.06, 17.1], [-2.18, -1.14, 30.73], [-0.21, -0.15, 31.01], [-0.21, -0.15, 28.81], [-2.18, -1.14, 28.63], [-2.18, -1.15, 26.47], [-0.21, -0.15, 26.47], [-4.31, -11.98, 24.21], [-2.23, -1.3, 24.38], [-2.2, -1.08, 22.21], [-0.14, -0.15, 21.98], [-0.38, -0.28, 19.72], [-2.33, -1.1, 20.11], [-5.13, -0.15, 30.73], [-3.16, 0.84, 31.01], [-3.16, 0.84, 28.81], [-5.13, -0.15, 28.63], [-5.14, -0.15, 26.47], [-3.17, 0.84, 26.47], [-3.0, 0.79, 24.3], [-5.09, 0.05, 24.36], [-5.06, -0.24, 22.23], [-3.19, 0.88, 22.0], [-3.3, 0.86, 19.64], [-5.12, -0.24, 20.15], [-8.09, 0.84, 30.73], [-6.12, 1.83, 31.01], [-6.12, 1.84, 28.81], [-8.09, 0.84, 28.63], [-8.09, 0.84, 26.47], [-6.12, 1.83, 26.47], [-6.28, 1.92, 24.2], [-8.12, 0.68, 24.35], [-8.14, 0.94, 22.16], [-6.08, 1.82, 22.01], [-6.23, 1.95, 19.88], [-8.1, 0.9, 20.02], [-3.16, -4.12, 30.73], [-1.19, -3.13, 31.01], [-1.19, -3.12, 28.81], [-3.16, -4.12, 28.63], [-3.17, -4.12, 26.47], [-1.2, -3.13, 26.47], [-8.92, 2.76, 24.28], [-3.13, -3.95, 24.32], [-3.11, -4.18, 22.14], [-1.25, -3.06, 21.98], [-1.3, -3.12, 19.66], [-3.26, -3.95, 20.02], [-6.12, -3.13, 30.73], [-4.15, -2.14, 31.01], [-4.15, -2.13, 28.81], [-6.12, -3.13, 28.63], [-6.12, -3.13, 26.47], [-4.15, -2.14, 26.47], [-4.33, -2.04, 24.31], [-6.14, -3.31, 24.34], [-6.2, -3.04, 22.16], [-4.16, -2.19, 22.12], [-4.19, -2.01, 19.38], [-6.06, -3.11, 20.08], [-9.07, -2.14, 30.73], [-7.1, -1.14, 31.01], [-7.1, -1.14, 28.81], [-9.07, -2.13, 28.63], [-9.07, -2.14, 26.47], [-7.1, -1.15, 26.47], [-6.92, -1.21, 24.31], [-9.02, -1.99, 24.3], [-8.98, -2.23, 22.09], [-7.09, -1.02, 22.12], [-7.11, -1.26, 19.97], [-8.93, -2.21, 19.9], [-4.15, -7.1, 30.73], [-2.18, -6.11, 31.01], [-2.18, -6.1, 28.81], [-4.15, -7.1, 28.63], [-4.15, -7.1, 26.47], [-2.18, -6.11, 26.47], [-2.32, -6.05, 24.25], [-4.16, -7.3, 24.32], [-4.16, -7.04, 22.16], [-2.13, -6.2, 22.0], [-2.31, -5.96, 19.78], [-4.09, -7.25, 20.04], [-7.1, -6.11, 30.73], [-5.13, -5.11, 31.01], [-5.13, -5.11, 28.81], [-7.1, -6.1, 28.63], [-7.1, -6.11, 26.47], [-5.14, -5.12, 26.47], [-4.93, -5.22, 24.32], [-7.04, -5.95, 24.38], [-7.06, -6.17, 22.22], [-5.14, -5.05, 22.11], [-5.04, -5.21, 19.89], [-7.0, -6.15, 20.12], [-10.06, -5.11, 30.73], [-8.08, -4.12, 31.01], [-8.09, -4.12, 28.81], [-10.05, -5.11, 28.63], [-10.06, -5.12, 26.47], [-8.09, -4.12, 26.47], [-8.22, -4.08, 24.26], [-10.09, -5.31, 24.35], [-9.94, -5.06, 22.19], [-8.01, -4.19, 21.96], [-7.95, -4.23, 19.45], [-9.94, -5.12, 20.05], [-5.13, -10.08, 30.73], [-3.16, -9.08, 31.01], [-3.16, -9.08, 28.81], [-5.13, -10.07, 28.63], [-5.14, -10.08, 26.47], [-3.17, -9.09, 26.47], [-10.86, -3.24, 24.31], [-5.09, -9.91, 24.33], [-5.16, -10.17, 22.17], [-3.17, -9.11, 22.09], [-10.74, -3.11, 19.9], [-5.13, -10.09, 20.03], [-4.15, 2.82, 30.73], [-6.12, -8.09, 31.01], [-6.12, -8.09, 28.81], [-4.15, 2.83, 28.63], [-4.15, 2.82, 26.47], [-6.12, -8.09, 26.47], [-6.26, -8.03, 24.23], [-4.18, 2.65, 24.35], [-4.08, 2.9, 22.18], [-6.05, -8.13, 21.97], [-6.05, -8.24, 19.67], [-4.1, 2.87, 19.95], [-7.1, 3.82, 30.73], [-9.07, -7.1, 31.01], [-9.07, -7.09, 28.81], [-7.1, 3.82, 28.63], [-7.1, 3.82, 26.47], [-9.07, -7.1, 26.47], [-8.91, -7.18, 24.27], [-7.07, 3.99, 24.35], [-7.16, 3.75, 22.18], [-9.11, -7.12, 22.02], [-8.93, -6.99, 19.81], [-7.19, 3.79, 19.97]], "largest_force_eV_per_A": 0.089}, "run_times": ["structure search with the learned potential PET-MAD and D3 (234 atoms): 406 s on 16 vCPUs (Intel Xeon).", "r²SCAN+rVV10 relaxation of a slab in our DFT code, 4 runs (90 to 234 atoms): 90 to 2,225 s each on 16 vCPUs (AMD EPYC).", "r²SCAN+rVV10 single point of a slab in our DFT code (234 atoms): 332 s on 60 vCPUs (AMD EPYC).", "r²SCAN+rVV10 single point of a slab in our DFT code, 2 runs (90 to 144 atoms): 110 to 164 s each on 16 vCPUs (AMD EPYC)."]}